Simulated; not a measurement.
{"formula": "AlNbO4", "space_group": "C2/m", "property": "lattice thermal conductivity", "of": {"temperature_K": 600}, "method": {"name": "the phonons' Boltzmann equation with three-phonon, four-phonon and isotope scattering, and wave-like tunnelling between branches, on forces from r²SCAN", "program": "The DFT code, phono3py 4.13 and FourPhonon 1.3, with our own scripts for the force constants", "known_error": "Our test against measurement left out runs that failed such a check."}, "notes": ["The crystal is taken as perfectly ordered, and any mixing of its elements on one kind of site, as in a solid solution, would usually lower the conductivity, and greatly if their masses differ widely.", "An element's sites are numbered in the order in which the structure lists them.", "Wavevectors q are in the reciprocal axes of the conventional cell.", "The remaining notes are on the crystal's structure and ground state.", "A crystal with this formula and space group has been made, but this one began from another, predicted structure, and needn't have the same arrangement of atoms.", "In a wide-gap oxide of Ti, V, Nb, Ta, Mo or W, the gap in r²SCAN is typically 0 to 15% below the measured edge of absorption, by our tests."], "caution": "Some of these results are doubtful; see the notes after them.", "values": {"conductivity_W_per_m_K": null}, "structure": {"cell": {"a": 12.052, "b": 3.76, "c": 13.015, "beta": 106.65}, "sites": [["Al", "4i", 0.0946, 0, 0.3439], ["Al", "4i", 0.195, 0, 0.1537], ["Nb", "4i", 0.1074, 0, 0.8655], ["Nb", "4i", 0.1979, 0, 0.6347], ["O", "4i", 0.0573, 0, 0.188], ["O", "4i", 0.0621, 0, 0.683], ["O", "4i", 0.1332, 0, 0.0086], ["O", "4i", 0.1379, 0, 0.4924], ["O", "4i", 0.258, 0, 0.3223], ["O", "4i", 0.269, 0, 0.8289], ["O", "4i", 0.3522, 0, 0.1469], ["O", "4i", 0.3693, 0, 0.6525]], "relaxed_in": "r²SCAN", "starting_structure": "a calculated one from the Materials Project"}, "ground_state": {"method": "r²SCAN", "program": "dft", "energy_above_hull_meV_per_atom": 39, "magnetic_order": "none"}, "notes_on_the_results": {"notes": ["The conductivity isn't settled, since the mesh of phonons is too coarse for it.", "The solution itself came to 4.57 W/(m K), as a mean over directions. That and the figures below may be far off, and count as no values. The force constants were fitted to the forces in 70 randomly displaced supercells, with Born charges found by perturbation theory with r²SCAN.", "By direction, the solution came to 3.84 W/(m K) along a, 5.72 along b and 4.06 along c, and its principal values are 3.80, 4.18 and 5.72. The lowest lies 18° from a.", "The heat capacity is 3.17 MJ/(m³ K). In displacements as large as classical thermal motion's, the cubic forces are 18% of the harmonic ones. The strongest bonds set that figure, which says little of a loosely held atom. Over all the modes, most of which carry little heat, the phonons' widths are on average 4.5% of their frequencies. Four-phonon collisions make 10% of the scattering of those that carry the heat.", "Half of the heat is carried by phonons below 75 cm⁻¹, and nine tenths below 229, in a spectrum that reaches 1037. Half is carried by free paths of over 22 nm, in modes that hold 0.51% of the heat capacity. Half is carried by phonons that are faster than 3.6 km/s, and half by those that live longer than 5.2 ps. These medians follow whichever modes still carry the heat, so more scattering can raise them.", "By frequency, in steps of 50 cm⁻¹ from zero, the shares of the heat are 34, 36, 15, 4, 2, 2, 2 and 1%, with 5% above 400. By branch, counted from the lowest at each wavevector, the first 6 carry 36, 21, 10, 6, 9 and 2%, and the other 66 together 16%.", "These are the 8 modes with the largest shares of the heat on this mesh of 234 wavevectors, each with its number of equivalent wavevectors, its frequency, speed and lifetime, and their joint share: branch 1 at q = (0, 1/13, 0), ×2, 23 cm⁻¹, 3.5 km/s, 98 ps, 5.7%; branch 1 at q = (0, 0, 1/3), ×2, 33 cm⁻¹, 3.6 km/s, 53 ps, 4.7%; branch 1 at q = (1/3, 0, 0), ×2, 33 cm⁻¹, 3.1 km/s, 65 ps, 4.4%; branch 2 at q = (0, 1/13, 0), ×2, 26 cm⁻¹, 3.9 km/s, 59 ps, 4.2%; branch 2 at q = (0, 0, 1/3), ×2, 35 cm⁻¹, 3.7 km/s, 42 ps, 4.0%; branch 1 at q = (0, 1/13, 1/3), ×4, 42 cm⁻¹, 3.6 km/s, 25 ps, 3.5%; branch 1 at q = (1/3, 0, −1/3), ×2, 42 cm⁻¹, 3.7 km/s, 30 ps, 2.9%; branch 3 at q = (1/3, 0, 0), ×2, 78 cm⁻¹, 7.8 km/s, 5.3 ps, 2.2%. The modes nearest Γ also stand for the longer waves that the mesh misses, so their shares, and those of the lowest frequencies, depend on the mesh.", "It would be 9% higher without four-phonon scattering, the same with one isotope of each element, and the same by relaxation times. Tunnelling between modes gives 20% of it, or 0.89 W/(m K), which is left out of the shares of the heat above. Our own correction for the longest sound waves, which phono3py's mesh samples poorly, gives 15% of the conductivity. In grains of 100 nm, whose walls scatter every phonon, it is 3.38 W/(m K), or 74% as much. That includes 0.89 W/(m K) of tunnelling, which was calculated again with the walls' scattering added to the modes' widths. Of the heat in those grains, tunnelling aside, half is carried below 88 cm⁻¹ and nine tenths below 329, and the lowest three branches carry 56%. With tunnelling, the conductivity within such a grain is 2.91 W/(m K) along a, 4.35 along b and 2.84 along c. Tunnelling isn't calculated again for the mean values without four-phonon scattering and with one isotope of each element, but is held at 0.89 W/(m K).", "By the fitted force constants, the lowest optical mode at Γ is 75 cm⁻¹, with 57% of its kinetic energy on Nb (31% on Nb1 and 27% on Nb2), 28% on O and 15% on Al; and the lowest mode of the waves that double the cell, at q = (0, 0, 1/2), is 47 cm⁻¹, moving the atoms mostly along b, with 54% of its kinetic energy on Nb (38% on Nb1 and 16% on Nb2), 32% on O and 14% on Al. A mode can be low because its atoms are heavy, so these shares needn't show which atom is held most loosely.", "At 600 K its phonons are strongly damped. Heat then also shifts their frequencies, which is left out, and can change the value by a third or more.", "A separate calculation of its harmonic spectrum, by frozen waves, found no imaginary mode at its own wavevectors.", "The remaining notes are on the crystal's structure and ground state.", "The crystal lies 39 meV per atom above another structure of this formula, one from the Materials Project in space group C2/m too but with its atoms arranged differently."]}, "run_times": {"this_property": ["Drawing of randomly displaced supercells: 2 s on 4 vCPUs (Intel Xeon).", "r²SCAN single point, 50 runs: from 5 s (120 atoms, 2 k-points) to 22 s (120 atoms, 6 k-points) on 16 vCPUs, summing to 8.3 min.", "r²SCAN single point, 24 runs: from 13 s to 22 s (both of those: 72 atoms, 4 k-points) on 4 vCPUs (AMD EPYC), summing to 7.1 min.", "r²SCAN DFPT permittivity and Born charges with their ground state (24 atoms, 36 k-points, further k-points of its own for the field's response): 7 s on 16 vCPUs (AMD EPYC).", "phono3py and FourPhonon, phonon Boltzmann transport with three-phonon scattering and randomly sampled four-phonon processes, after a fit of force constants to given forces (24 atoms, 234 three-phonon q-points): 5.5 min on 16 vCPUs (AMD EPYC).", "Together these used 4.2 vCPU-hours."]}}